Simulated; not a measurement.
{"formula": "CsCoIO6", "space_group": "P312", "property": "electric field gradients and quadrupole couplings", "method": {"name": "r²SCAN", "program": "dft", "known_error": "In our tests on 74 crystals, none a known magnet or with a U, 83 quadrupole couplings lay typically 10% from the measured ones, but small ones can be far off, and in four salts with nearly degenerate d orbitals Fe's Mössbauer splittings were mostly 1.6 to 3 times too large."}, "notes": ["The gradients are for atoms at rest. Vzz is the tensor's principal value of largest size. A coupling is the size of eQVzz/h, for the isotope's tabulated quadrupole moment Q (Stone, IAEA, INDC(NDS)-0833, 2021).", "Spin–orbit coupling is left out, which can move the gradients at and beside I. In our tests it moved some heavy elements' by next to nothing, and Bi's in Bi₂Se₃ by over half.", "The remaining notes are on the crystal's structure and ground state.", "r²SCAN can choose the wrong magnetic order, or give one to a crystal that really has none."], "caution": "Some of these results are doubtful; see the notes after them.", "structure": {"cell": {"a": 4.987, "c": 6.87}, "sites": [["Cs", "1a", 0, 0, 0], ["Co", "1d", "1/3", "2/3", 0.5], ["I", "1f", "2/3", "1/3", 0.5], ["O", "6l", 0.0036, 0.3844, 0.655]], "relaxed_in": "r²SCAN", "starting_structure": "a calculated one from the Open Quantum Materials Database"}, "values": {"sites": {"Cs": {"Vzz_1e21_V_per_m2": -17.4, "asymmetry": 0.04, "isotope": "133Cs", "quadrupole_coupling_size_MHz": 1.45, "highest_NQR_line_MHz": 0.31}, "Co": {"Vzz_1e21_V_per_m2": -13.7, "asymmetry": 0.25, "isotope": "59Co", "quadrupole_coupling_size_MHz": 139, "highest_NQR_line_MHz": 29.5}, "I": {"Vzz_1e21_V_per_m2": 5.2, "asymmetry": 0.39, "Vzz_axis": "at 42° to its shortest bond (to O)", "isotope": "127I", "quadrupole_coupling_size_MHz": 86.6, "highest_NQR_line_MHz": 25.2}, "O": {"Vzz_1e21_V_per_m2": -13.1, "asymmetry": 0.91, "isotope": "17O", "quadrupole_coupling_size_MHz": 8.09, "highest_NQR_line_MHz": 2.17}}}, "ground_state": {"method": "r²SCAN", "program": "dft", "energy_above_hull_meV_per_atom": 31, "magnetic_order": "antiferromagnetic"}, "notes_on_the_results": {"notes": ["By Löwdin's projections, I's p orbital along the axis of Vzz holds 0.82 electrons, and the two across it 0.84 each on average. These counts move charge from anions to cations, so they compare only between sites with like neighbours, and to about 0.03 electron. In our tests an imbalance of under 0.2 electron followed the gradient poorly.", "The gradients are those of the magnetic state, whose order, uneven filling of the orbitals or slight distortion can give a site a gradient or an asymmetry that the structure's symmetry forbids. Where it makes a site's atoms differ, the largest is given. Vzz runs from −13.1 to +10.4 at O. An NQR line leaves out the hyperfine field of that order, which would split it.", "Where the asymmetry is near 1, Vzz's sign and axis say little.", "The remaining notes are on the crystal's structure and ground state.", "In its magnetic order, a distortion strains the crystal by up to 0.6% and shifts atoms by up to 0.06 Å, which is averaged out in the structure that is given.", "Without a U, the gap in r²SCAN of a compound with moments on an open d shell can be several times too narrow."]}, "run_times": {"this_property": ["r²SCAN single point with electric field gradients (36 atoms, 72 k-points, spin-polarised): 4.5 min on 16 vCPUs (Intel Xeon).", "r²SCAN single point (36 atoms, 72 k-points, spin-polarised): 4.9 min on 16 vCPUs (Intel Xeon).", "Together these used 2.5 vCPU-hours."]}}